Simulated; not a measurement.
{"formula": "Y5Re2O12", "space_group": "C2/m", "property": "relaxed structure and formation energy", "method": {"name": "r²SCAN", "program": "dft", "known_error": "On oxides and halides in our tests, it missed measured formation enthalpies by 0.07 eV per atom and volumes by 1% on average. Its competing phases and elements may have used any of our builds. Put on one zero, their energies agreed within 0.13 meV per atom in nine of ten, but about one magnetic run in fifty ended in another state."}, "notes": ["A learned potential took the relaxation's first steps, and DFT finished it. No distortion of lower symmetry was looked for, except any that an order of spins or orbitals brings, so the crystal may be unstable against one.", "The values with spin–orbit coupling rest on a further run, with no atom moved and the spins started along c. All the others leave it out.", "The hull is built from a list of measured and predicted phases of these elements, in the same method. Most of those were relaxed by a learned potential and then loosely by DFT, which in a few left the potential's cell as it was.", "In our tests the cohesive energies of 22 transition metals missed by 0.4 eV per atom on average, and a compound carries its elements' errors in proportion.", "A label such as Y1 counts that element's sites, in the structure's order.", "The formation energy is relative to hcp Y (ferromagnetic in r²SCAN, unlike the real metal; the moments lower that metal by about 40 meV per Y atom), hcp Re and O₂ molecules.", "Our list of phases has no other structure of this formula, so none was compared.", "The relaxed crystal is itself among the listed phases, one from the Materials Project.", "r²SCAN can choose the wrong magnetic order, or give one to a crystal that really has none."], "caution": "Some of these results are doubtful; see the notes after them.", "values": {"formation_energy_eV_per_atom": -3.183, "energy_above_hull_meV_per_atom": 0, "cohesive_energy_eV_per_atom": 6.86, "band_gap_eV": 0.1, "gap_is_direct": true, "least_direct_gap_eV": 0.1, "density_g_per_cm3": 6.74, "volume_Å3_per_atom": 13.08, "magnetic_order": "ferromagnetic", "kind_of_order_is_decided_in_this_method": false, "net_moment_μB_per_formula_unit": 1.0, "formation_energy_with_spin_orbit_eV_per_atom": -3.176, "band_gap_with_spin_orbit_eV": 0.0, "dimensions_of_bonding": 3, "is_polar": false, "nearest_neighbours_Å": {"Re–O": 1.95, "Y–O": 2.21}, "neighbours": {"Y1": "6 O (2 at 2.21 and 4 at 2.30 Å) [YO₆ octahedron, angles 76 to 104°]", "Y2 and Y3": "7 O at 2.27 to 2.46 Å", "Re": "6 O (4 at 1.95 and 2 at 2.08 Å) and 1 Re at 2.39 Å [ReO₆ octahedron, angles 78 to 105°]", "O1": "2 Re at 1.95 Å (75° apart) and 1 Y at 2.21 Å", "O2": "2 Re at 2.08 Å (102° apart) and 2 Y at 2.31 and 2.38 Å", "O3": "4 Y at 2.27 to 2.31 Å", "O4": "1 Re at 1.95 Å and 3 Y (1 at 2.27, 1 at 2.42 and 1 at 2.46 Å)"}, "shortest_distances_of_other_pairs_Å": {"Y–Re": 3.39, "Y–Y": 3.53}, "lowest_mixture_of_other_formulas": [{"formula": "Y2ReO5", "space_group": "P4/n", "share_of_atoms": 0.526, "formation_energy_eV_per_atom": -3.082, "structure_is_from": "the Materials Project"}, {"formula": "Y6ReO12", "space_group": "R-3", "share_of_atoms": 0.25, "formation_energy_eV_per_atom": -3.466, "structure_is_by_analogy": true}, {"formula": "Y4Re2O11", "space_group": "P4_2/n", "share_of_atoms": 0.224, "formation_energy_eV_per_atom": -3.035, "structure_is_by_analogy": true}], "energy_above_that_mixture_meV_per_atom": -15}, "structure": {"cell": {"a": 12.398, "b": 5.617, "c": 7.503, "beta": 107.91}, "sites": [["Y", "2a", 0, 0, 0], ["Y", "4i", 0.304, 0, 0.1416], ["Y", "4i", 0.3144, 0, 0.6745], ["Re", "4h", 0, 0.2129, 0.5], ["O", "4i", 0.0007, 0, 0.2943], ["O", "4i", 0.4989, 0, 0.324], ["O", "8j", 0.1541, 0.2518, 0.0742], ["O", "8j", 0.164, 0.2521, 0.5831]], "relaxed_in": "r²SCAN", "before_relaxation": {"source": "a calculated one from the Materials Project", "space_group": "C2/m", "cell": {"a": 12.406, "b": 5.633, "c": 7.507, "beta": 107.94}, "sites": [["Y", "2a", 0, 0, 0], ["Y", "4i", 0.3037, 0, 0.1413], ["Y", "4i", 0.3146, 0, 0.6752], ["Re", "4h", 0, 0.2135, 0.5], ["O", "4i", 0.0009, 0, 0.2933], ["O", "4i", 0.4988, 0, 0.3228], ["O", "8j", 0.1539, 0.2519, 0.0739], ["O", "8j", 0.1647, 0.2529, 0.5838]]}}, "notes_on_the_results": {"notes": ["Through its 6 O, Y1 shares edges with 2 Y, and corners with 8 Y (Y–O–Y 120 to 123°) and 4 Re. Through its 7 O, Y2 shares edges with 7 Y and 2 Re, and corners with 3 Y. Through its 7 O, Y3 shares edges with 6 Y and 2 Re, and corners with 3 Y and 2 Re. Through its 6 O, Re shares edges with 4 Y and 2 Re, and corners with 4 Y.", "The magnetic order is undecided, since the lowest states are too close to rank with confidence.", "The band gap is direct, at the zone-boundary point k = (0.5, 0.5, 0). Both edges of the gap belong to the majority spin. The valence bands are as high at the zone-boundary point k = (0.5, 0.5, −0.5), to within 0.01 eV. Here k is in the reciprocal axes of the conventional cell.", "With spin–orbit coupling any gap is at most 0.05 eV.", "In r²SCAN, a gap as narrow as this crystal's is often half the real one, or less."]}, "run_times": {"relaxation_and_ground_state": ["r²SCAN single point, 8 runs: from 9 s (19 atoms, 36 k-points, spin-polarised) to 3.3 min (38 atoms, 80 k-points, spin-polarised) on 4 vCPUs, summing to 10 min.", "r²SCAN single point, 12 runs (spin-polarised, light settings): from 5 s (19 atoms, 72 k-points) to 45 s (38 atoms, 36 k-points) on 16 vCPUs, summing to 3.7 min.", "r²SCAN single point (38 atoms, 50 k-points, spin-polarised, light settings): 3 s on one H100 GPU.", "r²SCAN relaxation (19 atoms, 75 k-points, spin-polarised, 6 steps): 46 s on 4 vCPUs (Intel Xeon 6975P-C).", "r²SCAN relaxation (38 atoms, 45 k-points, spin-polarised, 6 steps): 57 s on 16 vCPUs (Intel Xeon).", "r²SCAN single point with band energies, 3 runs (19 atoms, 405 k-points, spin-polarised): from 23 s (bands at 143 k-points) to 34 s (bands at 45 k-points) on 16 vCPUs, summing to 87 s.", "r²SCAN single point with band energies (19 atoms, 50 k-points, bands at 16 k-points, spin-polarised): 42 s on 4 vCPUs (Intel Xeon).", "r²SCAN+SOC single point with band energies (19 atoms, 50 k-points, bands at 16 k-points): 3 s on one H100 GPU.", "Together these used 2.4 vCPU-hours and 7 s of an H100."]}}